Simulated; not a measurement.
{"formula": "Sr2ScAlSe5", "space_group": "Cmc2_1", "property": "electric field gradients and quadrupole couplings", "method": {"name": "r²SCAN+rVV10", "program": "dft", "known_error": "In our tests on 74 crystals, 83 quadrupole couplings of various elements lay typically 10% from the measured ones, and within 25% four times in five, though small ones can be far off."}, "notes": ["The gradients are for atoms at rest. Vzz is the tensor's principal value of largest size. A coupling is the size of eQVzz/h, for the isotope's tabulated quadrupole moment Q (Stone, IAEA, INDC(NDS)-0833, 2021). A site's number counts its element's sites in the structure's order.", "The remaining notes are on the crystal's structure and ground state.", "The gap in r²SCAN+rVV10 is typically 20 to 30% too narrow, by our tests."], "caution": "Some of these results are doubtful; see the notes after them.", "values": {"sites": {"Sr1": {"Vzz_1e21_V_per_m2": -3.66, "asymmetry": 0.78, "isotope": "87Sr", "quadrupole_coupling_size_MHz": 27.0, "highest_NQR_line_MHz": 4.27}, "Sr2": {"Vzz_1e21_V_per_m2": -2.53, "asymmetry": 0.85, "isotope": "87Sr", "quadrupole_coupling_size_MHz": 18.7, "highest_NQR_line_MHz": 2.92}, "Sc": {"Vzz_1e21_V_per_m2": 0.88, "asymmetry": 0.77, "isotope": "45Sc", "quadrupole_coupling_size_MHz": 4.71, "highest_NQR_line_MHz": 0.944}, "Al": {"Vzz_1e21_V_per_m2": -1.44, "asymmetry": 0.78, "Vzz_axis": "towards a neighbouring Se", "isotope": "27Al", "quadrupole_coupling_size_MHz": 5.12, "highest_NQR_line_MHz": 1.4}, "Se1": {"Vzz_1e21_V_per_m2": 14.4, "asymmetry": 0.43}, "Se2": {"Vzz_1e21_V_per_m2": -4.63, "asymmetry": 0.76}, "Se3": {"Vzz_1e21_V_per_m2": 6.74, "asymmetry": 0.39}, "Se4": {"Vzz_1e21_V_per_m2": -3.63, "asymmetry": 0.78}, "Se5": {"Vzz_1e21_V_per_m2": 13.3, "asymmetry": 0.23}}}, "structure": {"cell": {"a": 4.011, "b": 18.036, "c": 12.73}, "sites": [["Sr", "4a", 0, 0.1182, 0], ["Sr", "4a", 0, 0.1286, 0.362], ["Sc", "4a", 0, 0.2091, 0.6562], ["Al", "4a", 0, 0.4389, 0.2502], ["Se", "4a", 0, 0.0487, 0.6433], ["Se", "4a", 0, 0.2924, 0.0167], ["Se", "4a", 0, 0.311, 0.3075], ["Se", "4a", 0, 0.3525, 0.6781], ["Se", "4a", 0, 0.5011, 0.4104]], "relaxed_in": "r²SCAN+rVV10", "starting_structure": "a calculated one from the Alexandria database"}, "ground_state": {"method": "r²SCAN+rVV10", "program": "dft", "energy_above_hull_meV_per_atom": 7, "magnetic_order": "none"}, "notes_on_the_results": {"notes": ["By Löwdin's projections, Al's p orbital along the axis of Vzz holds 0.59 electrons, and the two across it 0.56 each on average. These counts move charge from anions to cations, so they compare only between sites with like neighbours, and to about 0.03 electron. In our tests an imbalance of under 0.2 electron followed the gradient poorly.", "Where the asymmetry is near 1, Vzz's sign and axis say little."]}, "run_times": {"this_property": ["r²SCAN+rVV10 single point with electric field gradients (18 atoms, 80 k-points): 23 s on 16 vCPUs (AMD EPYC).", "r²SCAN+rVV10 single point (18 atoms, 80 k-points): 28 s on 16 vCPUs (AMD EPYC).", "Together these used 14 vCPU-minutes."]}}